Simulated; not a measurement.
{"formula": "LaCrIrO6", "space_group": "P-31c", "property": "orbital make-up of the electronic states", "method": {"name": "r²SCAN+U (U = 1 eV on Cr), with Löwdin's projections of the states", "program": "our DFT code", "known_error": "In our tests on eleven compounds of Cr to Ni, VASP's U, which acts on other orbitals than our DFT code's, gave the d states 1 to 9 points more of the valence edge, in one made the lowest empty state another band's, and moved the d states' centre up by up to 0.4 eV and the anion's p down by up to 0.6 in the five where those were compared, while another choice of orbitals often changes a share by 10 to 60% of itself."}, "notes": ["Our DFT code projects the states on free atoms' orbitals, made orthogonal by Löwdin's method, and our own script averages over energy, so counts and shares are approximate.", "A shell's centre is the mean energy of the middle 80% of its filled states, over all its element's atoms, and its marks are the means around their 10% and 90% points. Its count includes its share of the bonds, so a formally empty shell has one too.", "What a shell has below the lowest energy that is counted, as in the 2s bands of N, O and F, is left out, so its count can be short.", "Energies are from the valence-band top, and states are counted down to −12 eV. A shell may have gaps between its marks, so its centre is a mean and needn't be a level. Weight in a distant band can pull a mark far out, and the centre too.", "The U lowers the filled states of the shell that it acts on and raises the empty ones, so these figures depend on its size.", "The shares of the highest filled and the lowest empty state are means over any states that are degenerate with them. Those within 0.3 eV can differ, since a flatter band nearby can outweigh that state.", "The rest of the states lies in shells that aren't named, such as most elements' outer s, or in no orbital, as between the atoms. Most metals' empty p shells aren't projected on, so their neighbours' counts and shares take in part of that weight.", "The d shell of La is wide enough to take in part of the neighbours' states, so its weight in the filled states can be too high.", "The f shell of La is empty in the free atom, so its count is mixed in from other states, and its weight in the filled states depends much on the projection.", "These states are calculated without spin–orbit coupling, which would split Ir 5d.", "The remaining notes are on the crystal's structure and ground state.", "The magnetic orders were compared without spin–orbit coupling, which is strong on Ir, and can change which is lowest.", "r²SCAN+U can choose the wrong magnetic order, or give one to a crystal that really has none."], "caution": "The crystal's structure or ground state is in some doubt; see the notes after the results.", "values": {"filled_shells": {"La 5d": {"electrons_per_atom": 1.0, "centre_eV": -3.95, "lower_mark_eV": -6.6, "upper_mark_eV": -1.3}, "La 4f": {"electrons_per_atom": 0.2, "centre_eV": -2.67, "lower_mark_eV": -5.4, "upper_mark_eV": -0.5}, "Cr 3d": {"electrons_per_atom": 4.0, "centre_eV": -2.48, "lower_mark_eV": -5.7, "upper_mark_eV": -0.3}, "Ir 5d": {"electrons_per_atom": 6.1, "centre_eV": -4.87, "lower_mark_eV": -6.8, "upper_mark_eV": -0.6}, "O 2p": {"electrons_per_atom": 4.8, "centre_eV": -3.52, "lower_mark_eV": -6.4, "upper_mark_eV": -1.3}}, "shares_within_0.3_eV_of_the_valence_band_top_percent": {"Cr 3d": 44, "O 2p": 42, "Ir 5d": 9, "La 5d": 1, "La 4f": 1, "the rest": 3}, "shares_within_0.3_eV_of_the_conduction_band_bottom_percent": {"Ir 5d": 46, "O 2p": 40, "Cr 3d": 7, "La 5d": 4, "La 4f": 1, "the rest": 3}, "shares_of_the_highest_filled_state_percent": {"O 2p": 49, "Cr 3d": 40, "Ir 5d": 6, "La 4f": 2, "La 5d": 1, "the rest": 3}, "shares_of_the_lowest_empty_state_percent": {"Ir 5d": 45, "O 2p": 35, "Cr 3d": 8, "La 5d": 5, "La 4f": 1, "the rest": 6}}, "structure": {"cell": {"a": 5.145, "c": 10.314}, "sites": [["La", "2b", 0, 0, 0], ["Cr", "2c", "1/3", "2/3", 0.25], ["Ir", "2d", "2/3", "1/3", 0.25], ["O", "12i", 0.0024, 0.3732, 0.6466]], "relaxed_in": "r²SCAN+U (U = 1 eV on Cr)", "starting_structure": "a calculated one from the Open Quantum Materials Database"}, "ground_state": {"method": "r²SCAN+U", "program": "our DFT code", "energy_above_hull_meV_per_atom": 58, "magnetic_order": "antiferromagnetic"}, "notes_on_the_results": {"notes": ["The remaining notes are on the crystal's structure and ground state.", "The crystal has moments on Ir, which has no U, and in our tests on such compounds the gap in r²SCAN+U was typically a third of HSE06's."]}, "run_times": {"this_property": ["Our DFT code, r²SCAN+U single point with density of states (18 atoms, 147 k-points, 1,014-point k-mesh for the density of states, spin-polarised): 87 s on 16 vCPUs (Intel Xeon)."]}}